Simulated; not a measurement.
{"formula": "LuBiO3", "space_group": "C2/c", "property": "point defect", "of": {"defect": "interstitial Lu"}, "method": {"name": "r²SCAN supercell at one k-point, searched from several starting structures in PBEsol, corrected for its size, and set against HSE06's band edges", "program": "VASP 6.6.1, with our DFT code for the band edges and the permittivity, and pydefect 0.10.1 for the correction"}, "notes": ["Charges from +3 to −1 were calculated, in a supercell of 60 atoms whose images lie 10.3 Å apart. There, at one mean-value k-point, away from Γ, VASP relaxed nine defect structures with PBEsol, and then, with r²SCAN, the best at each charge that the defect held. A relaxation stops, often at its first step in the second functional, once it is predicted to gain under 4 meV more in the first or 8 meV in the second, and that gain is counted. One that runs out of steps may have up to 50 meV left. The size correction (after Kumagai and Oba) uses a static permittivity of 14 to 41 by axis.", "The band edges are HSE06's, by our DFT code, 4.1 eV apart. Aligned by the mean electrostatic potential, HSE06's valence-band top lies 0.59 eV below r²SCAN's, and its conduction-band bottom 0.20 eV above r²SCAN's, whose gap is 3.32 eV with the supercell's settings. These values leave out spin–orbit coupling, which narrows the ground state's gap by 0.31 eV. Unless it is said below, a deep level stays put while those edges move, so its depth changes by that edge's shift.", "The remaining notes are on the crystal's structure and ground state.", "With spin–orbit coupling a gap in r²SCAN is usually too narrow, so it needn't be nearer the real one than the gap without."], "caution": "Some of these results are doubtful; see the notes after them.", "structure": {"cell": {"a": 10.25, "b": 6.096, "c": 10.459, "beta": 108.45}, "sites": [["Lu", "4c", 0.25, 0.25, 0], ["Lu", "4e", 0, 0.2497, 0.25], ["Bi", "8f", 0.1362, 0.1689, 0.6347], ["O", "8f", 0.0774, 0.1713, 0.0792], ["O", "8f", 0.1489, 0.0356, 0.8274], ["O", "8f", 0.1673, 0.4593, 0.368]], "relaxed_in": "r²SCAN", "starting_structure": "a calculated one from the Alexandria database"}, "values": {"stable_charges": null, "transition_levels": null, "formation_energy_with_fermi_level_at_valence_band_top_eV": null, "formation_energy_with_fermi_level_in_mid_gap_eV": null}, "ground_state": {"method": "r²SCAN", "program": "our DFT code", "energy_above_hull_meV_per_atom": 31, "magnetic_order": "none"}, "notes_on_the_results": {"notes": ["The defect's levels aren't settled, since at a charge of +3 and −1 the whole cell rearranged. Started from the same rearrangement, the perfect supercell gains nothing that matters in PBEsol, so the rearrangement is the defect's own, and reaches too far for this cell.", "The study goes on without counting those runs of the defect, so none of the numbers below is settled. That leaves no calculated state at a charge of +3 and −1, though one there may be stable. It may lie far lower, so any formation energy below may be far too high, and any charge beyond those that were calculated is a guess. As the Fermi level rises through the gap, the defect's charge goes from +2 to +1, then 0. (+2/+1) lies 2.40 eV above the valence-band top and 1.70 eV below the conduction-band bottom. (+1/0) lies 3.37 eV above the valence-band top and 0.73 eV below the conduction-band bottom.", "At a charge of +2, with one unpaired electron and 51% of the atoms' spin on one Bi, it has 5 O at 2.11 to 2.37 Å, and one Bi atom has moved 2.1 Å away from it. At a charge of +1, it has 5 O at 2.10 to 2.41 Å, and one Bi atom has moved 2.2 Å away from it. At a charge of 0, with one unpaired electron and 55% of the atoms' spin on one Bi, it has 5 O at 2.09 to 2.44 Å, and one Bi atom has moved 2.0 Å away from it.", "Formation energy, not settled: 4.42 eV with the Fermi level in mid-gap (0.32 eV at the valence-band top and 6.09 eV at the conduction-band bottom), under the conditions of growth that favour the defect most, with a chemical potential, counted from the element at 0 K, of −6.44 eV for Lu, in equilibrium with elemental Bi, solid Bi₂O₃ from the Materials Project and solid Lu₂O₃ from the Materials Project. Under the conditions that favour it least, it costs 1.56 eV more. These energies put the crystal 31 meV per atom above its competing phases of other formulas, so it is taken as level with them, which narrows the chemical potentials' range or fixes them.", "At a charge of +1 the defect can capture a hole from the valence-band top, which frees 2.40 eV. Its luminescence isn't settled, since its levels aren't, so these numbers are only for information. The atoms then move, by 4.4 amu^½ Å in mass-weighted distance, and give 0.61 eV to phonons, so the emission peaks at 1.79 eV. Of that relaxation, 0.28 eV is the correction for the cell's size, mostly for the ions' polarisation beyond it. The motion and its forces are only those within the cell. By the forces that set off that motion, the phonons' mean energy is 48 meV, and so the Huang–Rhys factor is 13. That makes the band 0.40 eV wide at half its height in the cold, and 0.47 eV at 300 K. The two states' parabolas cross 1.3 eV up, which is the classical barrier to capture without light. Any error in HSE06's gap passes into these energies.", "At a charge of +3 and −1 at least one starting structure didn't settle, or rearranged the whole cell, and is left out. Not every starting structure settled in the search for a distortion that traps an electron at a charge of +1, so a lower state at a charge of 0 may have been missed.", "These further numbers aren't settled. States at a charge of +3 and −1 aren't counted, since the whole cell rearranged. If they are counted, then by r²SCAN's own states, at +3, +2, +1, 0 and −1, (+3/+1) lies 1.53 eV below the conduction-band bottom, and (+1/−1) lies 0.95 eV below the conduction-band bottom. The formation energy in mid-gap is then 3.73 eV, under the conditions of growth that favour the defect most. At a charge of 0 the search for a trapped electron found one that is bound by 0.87 eV, but its level reached the gap's other edge, where this method can't follow it. The distortion that traps the electron costs 1.21 eV, so that its light would peak at 2.02 eV.", "Each charge's spin was chosen at a k-point that splits degenerate levels, and in PBEsol unless another came close there, so a higher one may be the true one. Only its likeliest places were calculated, so a lower one may have been missed. At a charge of +2, +1 and 0 it has pushed one Bi so far that it may have taken that atom's site, and left that atom as the interstitial. The two may then cost less apart. Only the nearest neighbours are listed, so longer bonds may be left out.", "The remaining notes are on the crystal's structure and ground state.", "The crystal's relaxation began in space group Cc with 20 atoms in the primitive cell, and ended within 0.03 Å of the higher symmetry of space group C2/c.", "Without spin–orbit coupling, a wide gap in r²SCAN of an oxide of Bi is typically within about 10% of the measured edge of absorption."], "on_the_method": {"known_error": "This sort of defect wasn't checked systematically, but donors' levels deeper than 0.1 eV were 0.4 eV from measured ones on average, and anion vacancies' 0.6 eV; formation energies were 0.5 eV off for Schottky and Frenkel pairs, nearly all in halides, and a like calculation of neutral oxygen vacancies was 0.8 eV off."}}, "run_times": {"this_property": ["Our DFT code, r²SCAN single point (20 atoms, 32 k-points): 19 s on 4 vCPUs (Intel Xeon).", "Our DFT code, r²SCAN single point (20 atoms, 120 k-points): 14 s on 16 vCPUs (AMD EPYC).", "Our DFT code, HSE06 single point with band energies (20 atoms, 18 k-points, bands at 4 k-points): 99 s on 16 vCPUs (AMD EPYC).", "Our DFT code, r²SCAN single point with band energies (20 atoms, 64 k-points, bands at 4 k-points): 33 s on 4 vCPUs (Intel Xeon).", "Our DFT code, r²SCAN DFPT Γ-point phonons, permittivity and Born charges with their ground state (20 atoms, 32 k-points, further k-points of its own for the field's response): 71 s on 16 vCPUs (AMD EPYC).", "Our DFT code, r²SCAN DFPT Γ-point phonons with their ground state (20 atoms, 108 k-points): 2.6 min on 16 vCPUs (AMD EPYC).", "pydefect, finite-size charge corrections, 22 runs: 2 to 3 s each on 4 vCPUs, summing to 45 s.", "Its runs, timed or not, include those on the perfect crystal, and any on an element, but not those behind its hull of competing phases."]}}